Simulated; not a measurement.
{"formula": "Ni2RhBi4", "space_group": "C2/m", "property": "plasma frequency and Fermi velocity", "method": {"name": "r²SCAN", "program": "The DFT code and BoltzTraP2 26.3.1", "known_error": "In our tests on 28 metals, its plasma frequencies missed the measured ones by 13% in the median and were mostly too high, most of all in the magnets Fe and FeSn, at 1.7 and 2.6 times the measured."}, "notes": ["BoltzTraP2 interpolated the bands from 946 irreducible k-points. The sums over the Fermi surface are at 300 K, without spin–orbit coupling. The plasma frequency is Drude's, unscreened. All electrons are taken to have one mean free path λ, which isn't calculated. Correlations that make electrons heavier are left out."], "structure": {"cell": {"a": 12.994, "b": 4.034, "c": 6.922, "beta": 121.08}, "sites": [["Ni", "4i", 0.2506, 0, 0.2575], ["Rh", "2a", 0, 0, 0], ["Bi", "4i", 0.1303, 0, 0.4699], ["Bi", "4i", 0.3705, 0, 0.0425]], "relaxed_in": "r²SCAN", "starting_structure": "a calculated one from the Alexandria database"}, "values": {"plasma_frequency_eV": 4.44, "rms_fermi_velocity_1e5_m_per_s": 5.76, "resistivity_times_mean_free_path_1e-16_ohm_m2": 15.5, "lowest_plasma_frequency_eV": 3.32, "highest_plasma_frequency_eV": 5.31, "resistivity_times_mean_free_path_along_best_axis_1e-16_ohm_m2": 11.5, "resistivity_times_mean_free_path_along_worst_axis_1e-16_ohm_m2": 26.1}, "ground_state": {"method": "r²SCAN", "program": "dft", "energy_above_hull_meV_per_atom": 41, "magnetic_order": "none"}, "notes_on_the_results": {"notes": ["The plasma frequency is 5.31 eV along b, 4.46 at 9° from c and 3.32 at 9° from the normal to the bc plane, with a root mean square of 4.44. On their own k-mesh, these sums have 0.50 states per eV and atom at the Fermi level.", "The resistivity times λ is 11.5 × 10⁻¹⁶ Ω m² along b, 14.5 at 11° from c and 26.1 at 11° from the normal to the bc plane, with a harmonic mean of 15.5."]}, "run_times": {"this_property": ["r²SCAN single point with band energies, 5 runs (7 atoms, 288 k-points): from 10 s (bands at 153 k-points) to 20 s (bands at 946 k-points) on 16 vCPUs (AMD EPYC), summing to 77 s.", "BoltzTraP2, band interpolation and Boltzmann transport, 3 runs (7 atoms, 6 bands): from 6 s (153 irreducible k-points) to 12 s (946 irreducible k-points) on 4 vCPUs (AMD EPYC), summing to 25 s.", "Together these used 22 vCPU-minutes."]}}